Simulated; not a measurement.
{"formula": "MgB4", "space_group": "Pnma", "property": "Raman spectrum", "method": {"name": "harmonic modes at Γ, from force constants, Born charges and Raman tensors by perturbation theory in r²SCAN, with Placzek's formula for a powder's areas at 532 nm and 300 K, off resonance", "program": "The DFT code, with our own scripts for the modes, their symmetries and their areas", "known_error": "In our tests on 40 insulators, half of 110 measured Raman lines were met within 1.4%, and nine in ten within 7%; the line of largest area was the one that is measured strongest in 8 of 10 crystals (whose spectra we took from memory), and no efficiency was set against a measured one."}, "notes": ["Strongest means of largest area. Widths aren't calculated, and a narrow line may stand taller."], "caution": "Some of these results are doubtful; see the notes after them.", "values": {"lines_allowed_by_symmetry": 30, "strongest_line_cm-1": 953, "strongest_line_percent_of_area": 20, "strongest_line_efficiency_1e-9_per_cm_per_sr": 5800, "total_efficiency_1e-9_per_cm_per_sr": 29000, "lines": [{"frequency_cm-1": 179, "symmetry": "Ag", "area_percent_of_strongest": 8, "kinetic_energy_and_motion": "Mg 96%"}, {"frequency_cm-1": 194, "symmetry": "B3g", "area_percent_of_strongest": 7, "kinetic_energy_and_motion": "Mg 99%"}, {"frequency_cm-1": 209, "symmetry": "B1g", "area_percent_of_strongest": "<1", "kinetic_energy_and_motion": "Mg 100%"}, {"frequency_cm-1": 255, "symmetry": "B2g", "area_percent_of_strongest": "<1", "kinetic_energy_and_motion": "Mg 98%"}, {"frequency_cm-1": 261, "symmetry": "Ag", "area_percent_of_strongest": 10, "kinetic_energy_and_motion": "Mg 51%, B 49%"}, {"frequency_cm-1": 333, "symmetry": "B2g", "area_percent_of_strongest": "<1", "kinetic_energy_and_motion": "Mg 91%"}, {"frequency_cm-1": 384, "symmetry": "Ag", "area_percent_of_strongest": "<1", "kinetic_energy_and_motion": "B 54%, Mg 46%"}, {"frequency_cm-1": 455, "symmetry": "B1g", "area_percent_of_strongest": 6, "kinetic_energy_and_motion": "B 100%"}, {"frequency_cm-1": 499, "symmetry": "B3g", "area_percent_of_strongest": 1, "kinetic_energy_and_motion": "B 100%"}, {"frequency_cm-1": 502, "symmetry": "B2g", "area_percent_of_strongest": "<1", "kinetic_energy_and_motion": "B 99%"}, {"frequency_cm-1": 552, "symmetry": "B3g", "area_percent_of_strongest": "<1", "kinetic_energy_and_motion": "B 100%"}, {"frequency_cm-1": 571, "symmetry": "B2g", "area_percent_of_strongest": "<1", "kinetic_energy_and_motion": "B 93%"}, {"frequency_cm-1": 573, "symmetry": "Ag", "area_percent_of_strongest": 88, "kinetic_energy_and_motion": "B 95%"}, {"frequency_cm-1": 586, "symmetry": "B1g", "area_percent_of_strongest": 6, "kinetic_energy_and_motion": "B 100%"}, {"frequency_cm-1": 610, "symmetry": "Ag", "area_percent_of_strongest": 13, "kinetic_energy_and_motion": "B 100%"}, {"frequency_cm-1": 617, "symmetry": "B2g", "area_percent_of_strongest": "<1", "kinetic_energy_and_motion": "B 100%"}, {"frequency_cm-1": 630, "symmetry": "B3g", "area_percent_of_strongest": 2, "kinetic_energy_and_motion": "B 99%"}, {"frequency_cm-1": 673, "symmetry": "Ag", "area_percent_of_strongest": 47, "kinetic_energy_and_motion": "B 99%"}, {"frequency_cm-1": 678, "symmetry": "B1g", "area_percent_of_strongest": 28, "kinetic_energy_and_motion": "B 100%"}, {"frequency_cm-1": 702, "symmetry": "B2g", "area_percent_of_strongest": 9, "kinetic_energy_and_motion": "B 99%; stretches B–B"}, {"frequency_cm-1": 782, "symmetry": "B2g", "area_percent_of_strongest": 5, "kinetic_energy_and_motion": "B 99%; stretches B–B"}, {"frequency_cm-1": 794, "symmetry": "B1g", "area_percent_of_strongest": 2, "kinetic_energy_and_motion": "B 100%; stretches B–B"}, {"frequency_cm-1": 823, "symmetry": "Ag", "area_percent_of_strongest": 54, "kinetic_energy_and_motion": "B 100%; stretches B–B"}, {"frequency_cm-1": 849, "symmetry": "B3g", "area_percent_of_strongest": 3, "kinetic_energy_and_motion": "B 100%; stretches B–B"}, {"frequency_cm-1": 946, "symmetry": "B1g", "area_percent_of_strongest": 5, "kinetic_energy_and_motion": "B 100%; stretches B–B"}, {"frequency_cm-1": 953, "symmetry": "Ag", "area_percent_of_strongest": 100, "kinetic_energy_and_motion": "B 100%; stretches B–B"}, {"frequency_cm-1": 958, "symmetry": "B3g", "area_percent_of_strongest": "<1", "kinetic_energy_and_motion": "B 100%; stretches B–B"}, {"frequency_cm-1": 984, "symmetry": "B2g", "area_percent_of_strongest": 16, "kinetic_energy_and_motion": "B 100%; stretches B–B"}, {"frequency_cm-1": 1114, "symmetry": "B2g", "area_percent_of_strongest": 6, "kinetic_energy_and_motion": "B 100%; stretches B–B"}, {"frequency_cm-1": 1127, "symmetry": "Ag", "area_percent_of_strongest": 80, "kinetic_energy_and_motion": "B 100%; stretches B–B"}], "optical_modes_by_where_symmetry_allows_them": {"Raman": "9Ag + 6B1g + 9B2g + 6B3g", "infrared": "8B1u + 5B2u + 8B3u", "neither Raman nor infrared": "6Au"}, "mean_electronic_permittivity": 10.53}, "structure": {"cell": {"a": 5.484, "b": 4.38, "c": 7.398}, "sites": [["Mg", "4c", 0.0431, 0.25, 0.1387], ["B", "4c", 0.0521, 0.25, 0.6478], ["B", "4c", 0.2214, 0.25, 0.8477], ["B", "8d", 0.1328, 0.0581, 0.4372]], "relaxed_in": "r²SCAN", "starting_structure": "a measured one from the Crystallography Open Database"}, "ground_state": {"method": "r²SCAN", "program": "dft", "energy_above_hull_meV_per_atom": 0, "magnetic_order": "none"}, "notes_on_the_results": {"notes": ["The line at 573 cm⁻¹ is 88% as strong as the strongest, so a small error could make them change places.", "With a least direct gap of only 0.87 eV in r²SCAN, the Raman strengths are rough, and in our test a gap of 1.2 eV gave ZnO the wrong strongest line. They grow fast as a gap narrows, so any error in the gap shows in them, and a laser of 2.33 eV that is near the real gap, or above it, gives other strengths, by resonance.", "A separate calculation of its harmonic spectrum, by frozen waves, found no imaginary mode at its own wavevectors.", "The remaining notes are on the crystal's structure and ground state.", "In r²SCAN, a gap as narrow as this crystal's is often half the real one, or less."]}, "run_times": {"this_property": ["r²SCAN DFPT Γ-point phonons, permittivity and Born charges with their ground state (20 atoms, 120 k-points, further k-points of its own for the field's response): 54 s on 16 vCPUs (AMD EPYC).", "r²SCAN DFPT Raman tensors and χ⁽²⁾ with their ground state (20 atoms, 90 k-points, 480-point k-mesh for the density and further k-points of its own for the field's response): 8.9 min on 16 vCPUs (AMD EPYC).", "Together these used 2.6 vCPU-hours."]}}